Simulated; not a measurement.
{"formula": "Fr2ErAgBr6", "space_group": "Fm-3m", "property": "band gap", "method": {"name": "HSE06, without phonons or spin–orbit coupling, but for the values that name the coupling", "program": "our DFT code", "known_error": "In our tests on ten ionic halides to which it gave 4 to 6 eV, HSE06 was 1.1 to 2.6 eV narrower than the measured band gap."}, "notes": ["Real 4f levels can lie within the gap, and absorb light below it.", "The remaining notes are on the crystal's structure and ground state.", "Nearly all the compounds of Fr from which the hull is built are copies of like elements' compounds, so a missing competing phase is likelier than usual.", "Er is calculated as trivalent, with its 4f electrons held in the core, so their moment and levels are left out. Its PAW file is pslibrary's, regenerated with an added f projector that was set by agreement with VASP.", "The ground state's values with spin–orbit coupling are our DFT code's without it, plus the changes that VASP finds in r²SCAN, since our DFT code can't add it with our PAW files that hold 4f electrons in the core."], "caution": "The crystal's structure or ground state is in some doubt; see the notes after the results.", "structure": {"cell": {"a": 11.143}, "sites": [["Fr", "8c", 0.25, 0.25, 0.25], ["Ag", "4a", 0, 0, 0], ["Er", "4b", 0.5, 0.5, 0.5], ["Br", "24e", 0.2535, 0, 0]], "relaxed_in": "r²SCAN+rVV10", "starting_structure": "a guess, made by putting other elements into another crystal's structure, with its cell estimated from like compounds, by learned potentials and a fit to DFT's volumes"}, "values": {"band_gap_eV": 4.46, "gap_type": "indirect", "valence_top_at": "L", "conduction_bottom_at": "Γ", "least_direct_gap_eV": 4.93, "least_direct_gap_at": "Γ", "band_gap_with_spin_orbit_eV": 4.36, "least_direct_gap_with_spin_orbit_eV": 4.84}, "ground_state": {"method": "r²SCAN+rVV10", "program": "our DFT code", "energy_above_hull_meV_per_atom": 0, "band_gap_eV": 3.71, "band_gap_with_spin_orbit_eV": 3.61, "magnetic_order_without_4f_moments": "none"}, "notes_on_the_results": {"notes": ["The gap with spin–orbit coupling is HSE06's, less the 0.10 eV that the coupling takes from the gap in VASP's r²SCAN on this structure. That is only an estimate, and may be too wide, since VASP's band edges weren't searched for. The least direct gap with it is estimated in the same way. The coupling can't be added in our DFT code, since our PAW files with 4f electrons in the core are only scalar-relativistic.", "The remaining notes are on the crystal's structure and ground state.", "The ground state's band edges weren't searched for again with spin–orbit coupling, so its gap with that may be too wide."]}, "run_times": {"this_property": ["Our DFT code, HSE06 single point with band energies (10 atoms, 16 k-points, bands at 4 k-points): 2.6 min on 16 vCPUs (Intel Xeon)."]}}